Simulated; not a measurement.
{"material": "Sb on GaP(110)", "family": "semiconductors under one contact", "design": {"semiconductor": "GaP", "face": "(110)", "contact": "Sb"}, "name": "Sb on GaP(110)", "semiconductor": "GaP", "semiconductor_face": "(110)", "contact": "Sb", "contact_structure": "arsenic type", "contact_space_group": "R-3m", "spin": "none, so any magnetic order is left out", "terminating_element": null, "segregated_element": null, "method": "Periodic cells of alternating semiconductor and contact, each with two interfaces and its own orientation of the contact, which takes the strain. The learned potential PET-MAD chose each cell's endings and arrangement. Our DFT code then relaxed all but the semiconductor's middle in r²SCAN (PAW, 480 eV). A barrier joins r²SCAN's Fermi level to the bulk's HSE06 band edges through the electrostatic potential in that middle, with spin–orbit coupling in the valence edge. It and the interface energy are means of the cell's two interfaces. The interface energy is against the bulk semiconductor and the strained contact, whose strain energy is the learned potential's, at the chemical potentials given, which are in the middle of any range that is left free, and against the pure element for any added atoms. That with no reservoir has each cell at the potentials that favour it least, of those that the two crystals allow. A relaxation has settled once its forces are under 0.12 eV/Å and the next step promises under 0.03 eV, or once they are under 0.35 eV/Å and two steps have gained under 0.03 eV.", "check_against_measurements": {"summary": "The calculated electron barriers were compared with 84 published values, for cleanly laid metals and a few silicides on 16 semiconductors, and their difference between two semiconductors under one contact was 0.42 eV off (root mean square), or 0.38 eV without two partly finished cases. Diamond, SiC, GaN and ZnO were then set aside, as their barriers had been 0.6 to 1.2 eV off in separate checks of changing the contact, and on the other eleven it was 0.30 eV off, against 0.58 eV for predicting none, with barriers that were 0.16 eV too low on average, and nearly 0.4 eV on ZnS, ZnTe and CdTe. The difference between two contacts on one III–V crystal was worse than predicting none, and so was that between two nitrides or other such compounds on Si or Ge. On Ge, counting a later comparison, six of the seven contacts that were calculated under 0.35 eV measure 0.49 to 0.60. The ordered alloys, InAs, GaSb, AlSb, AlP, BP, BAs, BeTe, CdSe, the polar faces of CdS, compound contacts on any of these but Si and Ge, hole barriers, interface energies and the effect of changing the face are unchecked.", "properties": {"electron barrier": {"bar": "missed, with an error in a change of 0.42 eV, against a bar of 0.40 and 1.50 for predicting no change, once two partly finished cases are counted", "least_change_taken_as_resolved": "0.45 eV"}}, "failed": {"a barrier's change between two contacts on one III–V crystal": "an error in a change of 0.22 eV, against a bar of 0.40 and 0.17 for predicting no change", "a barrier's change between two nitrides or other such compounds on Si or Ge": "an error in a change of 0.36 eV, against a bar of 0.40 and 0.26 for predicting no change"}}, "notes": ["every interface is clean and at 0 K; the search lets the outer 3 to 4 Å of each crystal mix, which for a reactive metal can take up most or all of the contact, as that may be only 11 Å thick", "the search is short and can miss the lowest arrangement, and the barriers have no image lowering or band bending", "the k-mesh is shifted to leave out the zone's centre, so states at a band's very edge aren't sampled; a negative barrier means that the Fermi level lies in the band, and its size is rough", "VASP supplied the band edges' small steps from the k-mesh to the true extrema, and the spin–orbit shift"], "electron_barrier_eV": 1.13, "hole_barrier_eV": 1.11, "hse06_band_gap_eV": 2.23, "interface_energy_J_per_m2": 0.63, "interface_energy_with_no_reservoir_J_per_m2": 0.64, "values_are": "means over the cells", "cells_without_a_result": 0, "barrier_standard_error_eV": 0.07, "barrier_standard_error_is": "from the 0.14 eV by which such a contact's cells usually scatter", "chemical_potentials_against_the_elements_eV": {"Ga": -0.53, "P": -0.53, "Sb": 0.0}, "cells": [{"contact_face": "(10-11)", "contact_strains_percent": [0.4, -5.1], "area_angstrom2": 84.0, "formula": "Ga52P52Sb36", "electron_barrier_eV": 1.11, "hole_barrier_eV": 1.13, "interface_energy_J_per_m2": 0.51, "k_mesh": [4, 4, 1], "largest_force_eV_per_angstrom": 0.027, "relaxation_settled": true, "thickest_mixed_layer_angstrom": 0.0, "contact_atoms": 36, "contact_atoms_over_3.6_angstrom_from_the_semiconductors": 20, "structure_from_the_learned_potential": {"lattice_angstrom": [[-7.707, 0.0, 0.0], [-3.854, -10.9, 0.0], [-3.845, -4.31, 40.345]], "species": ["Sb", "Sb", "Sb", "Sb", "Sb", "Sb", "Sb", "Sb", "Ga", "Ga", "Ga", "Ga", "P", "P", "P", "P", "P", "P", "P", "P", "Ga", "Ga", "Ga", "Ga", "Ga", "Ga", "Ga", "Ga", "P", "P", "P", "P", "Ga", "P", "Ga", "P", "Ga", "P", "Ga", "P", "Ga", "P", "Ga", "P", "Ga", "P", "Ga", "P", "Ga", "P", "Ga", "P", "Ga", "P", "Ga", "P", "Ga", "P", "Ga", "P", "Ga", "P", "Ga", "P", "Ga", "P", "Ga", "P", "Ga", "P", "Ga", "P", "Ga", "P", "Ga", "P", "Ga", "P", "Ga", "P", "Ga", "P", "Ga", "P", "Ga", "P", "Ga", "P", "P", "P", "P", "P", "Ga", "Ga", "Ga", "Ga", "Ga", "Ga", "Ga", "Ga", "P", "P", "P", "P", "P", "P", "P", "P", "Ga", "Ga", "Ga", "Ga", "Sb", "Sb", "Sb", "Sb", "Sb", "Sb", "Sb", "Sb", "Sb", "Sb", "Sb", "Sb", "Sb", "Sb", "Sb", "Sb", "Sb", "Sb", "Sb", "Sb", "Sb", "Sb", "Sb", "Sb", "Sb", "Sb", "Sb", "Sb"], "cartesian_positions_angstrom": [[-1.88, -3.842, -14.011], [-5.768, -9.286, -14.003], [-9.612, -9.284, -14.009], [-5.797, -3.833, -14.005], [-3.837, -0.449, -13.937], [-3.844, -5.864, -13.938], [-7.691, -0.441, -13.9], [-7.688, -5.928, -13.896], [-1.909, -2.769, -11.566], [-5.771, -8.22, -11.562], [-9.618, -8.219, -11.565], [-5.773, -2.769, -11.563], [-3.841, -6.82, -11.536], [-3.84, -1.381, -11.521], [-7.694, -1.367, -11.496], [-7.694, -6.83, -11.481], [-1.916, -4.09, -9.625], [-9.624, -9.54, -9.625], [-5.771, -9.541, -9.622], [-5.771, -4.091, -9.623], [-3.843, -5.431, -9.627], [-3.843, 0.014, -9.621], [-7.697, 0.022, -9.601], [-7.697, -5.434, -9.596], [-1.922, -2.721, -7.701], [-9.627, -8.171, -7.7], [-5.771, -2.721, -7.7], [-5.773, -8.17, -7.699], [-3.846, -6.814, -7.712], [-3.847, -1.362, -7.705], [-7.7, -1.368, -7.699], [-7.701, -6.816, -7.691], [-7.704, -5.445, -5.77], [-9.631, -9.539, -5.781], [-3.849, -5.45, -5.778], [-5.776, -9.539, -5.781], [-3.85, 0.003, -5.775], [-5.775, -4.089, -5.781], [0.004, 0.002, -5.773], [-1.924, -4.088, -5.781], [-5.781, -2.725, -3.854], [-7.708, -6.812, -3.854], [-1.927, -2.725, -3.854], [-3.854, -6.812, -3.854], [-5.781, -8.175, -3.854], [-3.854, -1.362, -3.854], [-9.634, -8.175, -3.854], [-7.708, -1.362, -3.854], [-3.854, 0.0, -1.927], [-5.781, -4.088, -1.927], [0.0, 0.0, -1.927], [-1.927, -4.088, -1.927], [-3.854, -5.45, -1.927], [-5.781, -9.538, -1.927], [-7.708, -5.45, -1.927], [-9.634, -9.538, -1.927], [-5.781, -8.175, 0.0], [-3.854, -1.362, 0.0], [-9.634, -8.175, 0.0], [-7.708, -1.362, 0.0], [-1.927, -2.725, 0.0], [-3.854, -6.812, 0.0], [-5.781, -2.725, 0.0], [-7.708, -6.812, 0.0], [-3.854, -5.45, 1.927], [-5.781, -9.538, 1.927], [-7.708, -5.45, 1.927], [-9.634, -9.538, 1.927], [-7.708, 0.0, 1.927], [-1.927, -4.088, 1.927], [-3.854, 0.0, 1.927], [-5.781, -4.088, 1.927], [-1.927, -2.725, 3.854], [-3.854, -6.812, 3.854], [-5.781, -2.725, 3.854], [-7.708, -6.812, 3.854], [-9.634, -8.175, 3.854], [-7.708, -1.362, 3.854], [-5.781, -8.175, 3.854], [-3.854, -1.362, 3.854], [-7.711, -0.0, 5.777], [-1.929, -4.092, 5.78], [-3.857, -0.0, 5.774], [-5.786, -4.092, 5.78], [-7.711, -5.453, 5.779], [-9.638, -9.542, 5.78], [-3.857, -5.448, 5.772], [-5.785, -9.542, 5.78], [-3.861, -1.375, 7.696], [-3.861, -6.823, 7.69], [-7.715, -6.822, 7.711], [-7.714, -1.37, 7.704], [-5.79, -2.728, 7.701], [-9.641, -8.178, 7.702], [-5.787, -8.178, 7.701], [-1.931, -2.728, 7.702], [-3.864, 0.01, 9.6], [-3.864, -5.444, 9.597], [-7.718, -5.442, 9.627], [-7.718, 0.003, 9.622], [-5.791, -4.102, 9.622], [-9.645, -9.551, 9.624], [-5.791, -9.552, 9.622], [-1.938, -4.1, 9.624], [-3.867, -1.38, 11.494], [-3.867, -6.843, 11.482], [-7.72, -6.832, 11.534], [-7.72, -1.394, 11.523], [-9.65, -8.232, 11.566], [-5.788, -2.783, 11.564], [-5.79, -8.234, 11.564], [-1.945, -2.782, 11.567], [-3.864, -0.455, 13.898], [-7.714, -5.875, 13.936], [-3.867, -5.938, 13.897], [-7.72, -0.457, 13.937], [-9.649, -9.299, 14.008], [-5.759, -3.847, 14.006], [-5.791, -9.299, 14.005], [-1.968, -3.852, 14.012], [-7.658, -3.85, 17.536], [-3.82, -5.998, 17.568], [-7.676, -8.202, 17.506], [-3.818, -10.393, 17.537], [-3.814, -1.676, 17.552], [-8.959, -6.02, 19.029], [-5.126, -8.205, 19.004], [-8.962, -10.377, 19.018], [-1.256, -1.666, 19.029], [-5.119, -3.84, 19.053], [-6.418, -6.033, 21.327], [-10.261, -8.202, 21.296], [-6.423, -10.39, 21.31], [-6.402, -1.666, 21.339], [-2.561, -3.845, 21.328], [-7.726, -8.223, 22.816], [-3.859, -10.358, 22.782], [-3.852, -1.665, 22.841], [-7.71, -3.851, 22.815], [-3.856, -6.033, 22.805]]}, "structure_relaxed_in_r2scan": {"lattice_angstrom": [[-7.707, 0.0, 0.0], [-3.854, -10.9, 0.0], [-3.865, -4.302, 40.348]], "species": ["Sb", "Sb", "Sb", "Sb", "Sb", "Sb", "Sb", "Sb", "Ga", "Ga", "Ga", "Ga", "P", "P", "P", "P", "P", "P", "P", "P", "Ga", "Ga", "Ga", "Ga", "Ga", "Ga", "Ga", "Ga", "P", "P", "P", "P", "Ga", "P", "Ga", "P", "Ga", "P", "Ga", "P", "Ga", "P", "Ga", "P", "Ga", "P", "Ga", "P", "Ga", "P", "Ga", "P", "Ga", "P", "Ga", "P", "Ga", "P", "Ga", "P", "Ga", "P", "Ga", "P", "Ga", "P", "Ga", "P", "Ga", "P", "Ga", "P", "Ga", "P", "Ga", "P", "Ga", "P", "Ga", "P", "Ga", "P", "Ga", "P", "Ga", "P", "Ga", "P", "P", "P", "P", "P", "Ga", "Ga", "Ga", "Ga", "Ga", "Ga", "Ga", "Ga", "P", "P", "P", "P", "P", "P", "P", "P", "Ga", "Ga", "Ga", "Ga", "Sb", "Sb", "Sb", "Sb", "Sb", "Sb", "Sb", "Sb", "Sb", "Sb", "Sb", "Sb", "Sb", "Sb", "Sb", "Sb", "Sb", "Sb", "Sb", "Sb", "Sb", "Sb", "Sb", "Sb", "Sb", "Sb", "Sb", "Sb"], "cartesian_positions_angstrom": [[-1.881, -3.858, -14.019], [-5.784, -9.304, -14.012], [-9.612, -9.303, -14.014], [-5.809, -3.853, -14.012], [-3.844, -0.448, -13.931], [-3.849, -5.846, -13.933], [-7.697, -0.415, -13.89], [-7.695, -5.922, -13.889], [-1.913, -2.771, -11.586], [-5.775, -8.22, -11.58], [-9.623, -8.219, -11.582], [-5.778, -2.771, -11.582], [-3.846, -6.826, -11.552], [-3.846, -1.388, -11.533], [-7.7, -1.377, -11.512], [-7.699, -6.837, -11.492], [-1.92, -4.086, -9.633], [-9.629, -9.536, -9.632], [-5.772, -9.537, -9.63], [-5.774, -4.086, -9.631], [-3.847, -5.435, -9.643], [-3.847, 0.014, -9.638], [-7.701, 0.018, -9.619], [-7.701, -5.431, -9.613], [-1.924, -2.72, -7.709], [-9.629, -8.17, -7.709], [-5.773, -2.72, -7.708], [-5.776, -8.169, -7.709], [-3.849, -6.811, -7.719], [-3.849, -1.357, -7.713], [-7.703, -1.364, -7.706], [-7.703, -6.81, -7.701], [-7.705, -5.446, -5.777], [-9.632, -9.536, -5.782], [-3.851, -5.451, -5.785], [-5.777, -9.536, -5.782], [-3.851, 0.002, -5.782], [-5.776, -4.086, -5.782], [0.003, 0.001, -5.78], [-1.926, -4.086, -5.782], [-5.781, -2.725, -3.854], [-7.708, -6.812, -3.854], [-1.927, -2.725, -3.854], [-3.854, -6.812, -3.854], [-5.781, -8.175, -3.854], [-3.854, -1.362, -3.854], [-9.634, -8.175, -3.854], [-7.708, -1.362, -3.854], [-3.854, 0.0, -1.927], [-5.781, -4.088, -1.927], [0.0, 0.0, -1.927], [-1.927, -4.088, -1.927], [-3.854, -5.45, -1.927], [-5.781, -9.538, -1.927], [-7.708, -5.45, -1.927], [-9.634, -9.538, -1.927], [-5.781, -8.175, 0.0], [-3.854, -1.362, 0.0], [-9.634, -8.175, 0.0], [-7.708, -1.362, 0.0], [-1.927, -2.725, 0.0], [-3.854, -6.812, 0.0], [-5.781, -2.725, 0.0], [-7.708, -6.812, 0.0], [-3.854, -5.45, 1.927], [-5.781, -9.538, 1.927], [-7.708, -5.45, 1.927], [-9.634, -9.538, 1.927], [-7.708, 0.0, 1.927], [-1.927, -4.088, 1.927], [-3.854, 0.0, 1.927], [-5.781, -4.088, 1.927], [-1.927, -2.725, 3.854], [-3.854, -6.812, 3.854], [-5.781, -2.725, 3.854], [-7.708, -6.812, 3.854], [-9.634, -8.175, 3.854], [-7.708, -1.362, 3.854], [-5.781, -8.175, 3.854], [-3.854, -1.362, 3.854], [-7.71, 0.0, 5.783], [-1.928, -4.088, 5.782], [-3.856, -0.001, 5.781], [-5.785, -4.088, 5.781], [-7.71, -5.453, 5.786], [-9.636, -9.538, 5.781], [-3.856, -5.448, 5.778], [-5.784, -9.538, 5.782], [-3.858, -1.368, 7.705], [-3.858, -6.814, 7.701], [-7.712, -6.816, 7.718], [-7.712, -1.362, 7.713], [-5.788, -2.724, 7.708], [-9.64, -8.175, 7.71], [-5.784, -8.174, 7.709], [-1.929, -2.724, 7.71], [-3.859, 0.011, 9.618], [-3.86, -5.438, 9.615], [-7.713, -5.441, 9.642], [-7.713, 0.008, 9.639], [-5.786, -4.092, 9.63], [-9.638, -9.543, 9.632], [-5.788, -9.543, 9.631], [-1.932, -4.092, 9.633], [-3.86, -1.386, 11.509], [-3.861, -6.845, 11.494], [-7.713, -6.833, 11.549], [-7.714, -1.395, 11.535], [-9.643, -8.225, 11.582], [-5.782, -2.779, 11.581], [-5.785, -8.228, 11.582], [-1.938, -2.778, 11.586], [-3.865, -0.43, 13.889], [-7.708, -5.856, 13.93], [-3.863, -5.933, 13.892], [-7.71, -0.454, 13.933], [-9.65, -9.31, 14.013], [-5.748, -3.862, 14.011], [-5.779, -9.318, 14.012], [-1.97, -3.87, 14.019], [-7.674, -3.839, 17.531], [-3.832, -5.992, 17.552], [-7.695, -8.194, 17.492], [-3.833, -10.388, 17.521], [-3.83, -1.681, 17.532], [-8.96, -6.023, 19.02], [-5.128, -8.202, 18.994], [-8.959, -10.383, 18.998], [-1.263, -1.664, 19.021], [-5.123, -3.838, 19.051], [-6.417, -6.036, 21.34], [-10.267, -8.197, 21.298], [-6.429, -10.399, 21.322], [-6.408, -1.66, 21.351], [-2.576, -3.848, 21.353], [-7.718, -8.228, 22.816], [-3.852, -10.359, 22.793], [-3.847, -1.665, 22.857], [-7.699, -3.853, 22.825], [-3.846, -6.048, 22.827]]}}, {"contact_face": "(0001)", "contact_strains_percent": [2.5, 0.4], "area_angstrom2": 84.0, "formula": "Ga53P52Sb34", "electron_barrier_eV": 1.14, "hole_barrier_eV": 1.09, "interface_energy_J_per_m2": 0.63, "k_mesh": [4, 4, 1], "largest_force_eV_per_angstrom": 0.025, "relaxation_settled": true, "thickest_mixed_layer_angstrom": 0.0, "contact_atoms": 34, "contact_atoms_over_3.6_angstrom_from_the_semiconductors": 20, "structure_from_the_learned_potential": {"lattice_angstrom": [[-7.707, 0.0, 0.0], [-3.854, -10.9, 0.0], [0.026, -2.016, 39.948]], "species": ["Sb", "Sb", "Sb", "Sb", "Sb", "Sb", "Sb", "Sb", "Ga", "Ga", "Ga", "Ga", "P", "P", "P", "P", "P", "P", "P", "P", "Ga", "Ga", "Ga", "Ga", "Ga", "Ga", "Ga", "Ga", "P", "P", "P", "P", "Ga", "P", "Ga", "P", "Ga", "P", "Ga", "P", "Ga", "P", "Ga", "P", "Ga", "P", "Ga", "P", "Ga", "P", "Ga", "P", "Ga", "P", "Ga", "P", "Ga", "P", "Ga", "P", "Ga", "P", "Ga", "P", "Ga", "P", "Ga", "P", "Ga", "P", "Ga", "P", "Ga", "P", "Ga", "P", "Ga", "P", "Ga", "P", "Ga", "P", "Ga", "P", "Ga", "P", "Ga", "P", "P", "P", "P", "P", "Ga", "Ga", "Ga", "Ga", "Ga", "Ga", "Ga", "P", "Ga", "P", "P", "P", "P", "P", "P", "Ga", "P", "Ga", "Ga", "Ga", "Ga", "Sb", "Sb", "Sb", "Sb", "Sb", "Sb", "Sb", "Sb", "Sb", "Sb", "Sb", "Sb", "Sb", "Sb", "Sb", "Sb", "Sb", "Sb", "Sb", "Sb", "Sb", "Sb", "Sb", "Sb", "Sb", "Sb"], "cartesian_positions_angstrom": [[-5.734, -9.295, -14.014], [-5.774, -3.835, -14.003], [-9.648, -9.286, -14.008], [-1.896, -3.837, -14.008], [-7.688, -5.907, -13.931], [-3.845, -0.418, -13.942], [-7.687, -0.48, -13.892], [-3.839, -5.884, -13.906], [-5.762, -8.224, -11.569], [-5.771, -2.773, -11.561], [-1.91, -2.771, -11.564], [-9.627, -8.224, -11.565], [-3.841, -1.372, -11.537], [-7.694, -6.838, -11.515], [-3.84, -6.818, -11.503], [-7.694, -1.382, -11.478], [-5.77, -9.54, -9.626], [-1.916, -4.092, -9.624], [-9.625, -9.542, -9.624], [-5.771, -4.092, -9.621], [-7.696, -5.44, -9.618], [-3.843, 0.016, -9.627], [-3.844, -5.43, -9.605], [-7.697, 0.016, -9.593], [-5.776, -8.171, -7.702], [-9.625, -8.171, -7.701], [-1.921, -2.721, -7.701], [-5.772, -2.72, -7.7], [-3.846, -1.364, -7.712], [-7.701, -6.814, -7.703], [-3.846, -6.818, -7.702], [-7.701, -1.368, -7.691], [-7.703, -5.448, -5.774], [-9.63, -9.539, -5.782], [-3.85, -5.449, -5.774], [-5.778, -9.539, -5.782], [-3.85, -0.0, -5.778], [-5.776, -4.089, -5.782], [0.004, 0.004, -5.77], [-1.924, -4.089, -5.782], [-5.781, -2.725, -3.854], [-7.708, -6.812, -3.854], [-1.927, -2.725, -3.854], [-3.854, -6.812, -3.854], [-5.781, -8.175, -3.854], [-3.854, -1.362, -3.854], [-9.634, -8.175, -3.854], [-7.708, -1.362, -3.854], [-3.854, 0.0, -1.927], [-5.781, -4.088, -1.927], [0.0, 0.0, -1.927], [-1.927, -4.088, -1.927], [-3.854, -5.45, -1.927], [-5.781, -9.538, -1.927], [-7.708, -5.45, -1.927], [-9.634, -9.538, -1.927], [-5.781, -8.175, 0.0], [-3.854, -1.362, 0.0], [-9.634, -8.175, 0.0], [-7.708, -1.362, 0.0], [-1.927, -2.725, 0.0], [-3.854, -6.812, 0.0], [-5.781, -2.725, 0.0], [-7.708, -6.812, 0.0], [-3.854, -5.45, 1.927], [-5.781, -9.538, 1.927], [-7.708, -5.45, 1.927], [-9.634, -9.538, 1.927], [-7.708, 0.0, 1.927], [-1.927, -4.088, 1.927], [-3.854, 0.0, 1.927], [-5.781, -4.088, 1.927], [-1.927, -2.725, 3.854], [-3.854, -6.812, 3.854], [-5.781, -2.725, 3.854], [-7.708, -6.812, 3.854], [-9.634, -8.175, 3.854], [-7.708, -1.362, 3.854], [-5.781, -8.175, 3.854], [-3.854, -1.362, 3.854], [-7.711, 0.002, 5.775], [-1.93, -4.097, 5.768], [-3.86, 0.003, 5.776], [-5.784, -4.085, 5.792], [-7.706, -5.45, 5.771], [-9.639, -9.542, 5.778], [-3.858, -5.459, 5.783], [-5.785, -9.544, 5.785], [-7.703, -6.835, 7.682], [-3.851, -6.846, 7.705], [-3.868, -1.371, 7.699], [-7.73, -1.34, 7.716], [-1.938, -2.709, 7.667], [-5.806, -2.712, 7.717], [-5.787, -8.193, 7.718], [-9.619, -8.203, 7.716], [-7.739, -5.454, 9.57], [-3.879, -5.425, 9.581], [-7.728, 0.054, 9.633], [-1.936, -4.098, 9.553], [-3.81, -0.088, 9.667], [-5.809, -4.09, 9.634], [-9.597, -9.59, 9.646], [-5.831, -9.509, 9.694], [-3.934, -6.822, 11.469], [-7.628, -1.374, 11.508], [-7.884, -6.697, 11.566], [-9.729, -8.211, 11.54], [-3.689, -1.551, 11.602], [-1.687, -2.945, 11.58], [-5.711, -2.8, 11.61], [-5.892, -8.116, 11.642], [-3.827, 0.096, 13.228], [-8.578, -4.926, 13.359], [-3.867, -5.966, 13.881], [-7.73, -0.447, 13.896], [-9.642, -9.321, 13.96], [-5.789, -3.91, 14.007], [-5.784, -9.266, 14.054], [-7.632, -7.131, 17.108], [-3.803, -0.611, 17.095], [-7.67, -2.784, 17.129], [-3.778, -9.327, 17.18], [-3.763, -4.953, 17.19], [-5.103, -2.76, 18.607], [-1.269, -0.607, 18.628], [-8.906, -9.32, 18.602], [-5.097, -7.138, 18.64], [-8.911, -4.97, 18.648], [-6.383, -0.6, 20.893], [-6.39, -9.331, 20.93], [-10.237, -7.139, 20.924], [-6.381, -4.97, 20.934], [-2.544, -2.778, 20.916], [-3.826, -4.968, 22.436], [-7.685, -2.753, 22.38], [-3.852, -0.617, 22.422], [-3.824, -9.331, 22.405], [-7.685, -7.142, 22.415]]}, "structure_relaxed_in_r2scan": {"lattice_angstrom": [[-7.707, 0.0, 0.0], [-3.854, -10.9, 0.0], [0.007, -2.035, 39.955]], "species": ["Sb", "Sb", "Sb", "Sb", "Sb", "Sb", "Sb", "Sb", "Ga", "Ga", "Ga", "Ga", "P", "P", "P", "P", "P", "P", "P", "P", "Ga", "Ga", "Ga", "Ga", "Ga", "Ga", "Ga", "Ga", "P", "P", "P", "P", "Ga", "P", "Ga", "P", "Ga", "P", "Ga", "P", "Ga", "P", "Ga", "P", "Ga", "P", "Ga", "P", "Ga", "P", "Ga", "P", "Ga", "P", "Ga", "P", "Ga", "P", "Ga", "P", "Ga", "P", "Ga", "P", "Ga", "P", "Ga", "P", "Ga", "P", "Ga", "P", "Ga", "P", "Ga", "P", "Ga", "P", "Ga", "P", "Ga", "P", "Ga", "P", "Ga", "P", "Ga", "P", "P", "P", "P", "P", "Ga", "Ga", "Ga", "Ga", "Ga", "Ga", "Ga", "P", "Ga", "P", "P", "P", "P", "P", "P", "Ga", "P", "Ga", "Ga", "Ga", "Ga", "Sb", "Sb", "Sb", "Sb", "Sb", "Sb", "Sb", "Sb", "Sb", "Sb", "Sb", "Sb", "Sb", "Sb", "Sb", "Sb", "Sb", "Sb", "Sb", "Sb", "Sb", "Sb", "Sb", "Sb", "Sb", "Sb"], "cartesian_positions_angstrom": [[-5.737, -9.312, -14.017], [-5.791, -3.857, -14.013], [-9.659, -9.306, -14.011], [-1.896, -3.857, -14.015], [-7.696, -5.909, -13.927], [-3.848, -0.403, -13.935], [-7.694, -0.472, -13.884], [-3.844, -5.862, -13.896], [-5.767, -8.222, -11.585], [-5.775, -2.773, -11.58], [-1.914, -2.771, -11.582], [-9.63, -8.222, -11.581], [-3.846, -1.38, -11.553], [-7.699, -6.841, -11.528], [-3.845, -6.828, -11.518], [-7.699, -1.388, -11.49], [-5.773, -9.537, -9.633], [-1.921, -4.088, -9.633], [-9.627, -9.538, -9.631], [-5.772, -4.088, -9.63], [-7.7, -5.437, -9.635], [-3.847, 0.013, -9.644], [-3.847, -5.435, -9.622], [-7.701, 0.018, -9.611], [-5.778, -8.171, -7.709], [-9.626, -8.171, -7.708], [-1.922, -2.721, -7.71], [-5.775, -2.721, -7.708], [-3.848, -1.361, -7.72], [-7.702, -6.809, -7.711], [-3.848, -6.815, -7.708], [-7.702, -1.362, -7.7], [-7.704, -5.448, -5.781], [-9.63, -9.537, -5.782], [-3.851, -5.45, -5.781], [-5.779, -9.537, -5.782], [-3.85, -0.001, -5.785], [-5.777, -4.087, -5.782], [0.003, 0.003, -5.777], [-1.925, -4.086, -5.783], [-5.781, -2.725, -3.854], [-7.708, -6.812, -3.854], [-1.927, -2.725, -3.854], [-3.854, -6.812, -3.854], [-5.781, -8.175, -3.854], [-3.854, -1.362, -3.854], [-9.634, -8.175, -3.854], [-7.708, -1.362, -3.854], [-3.854, 0.0, -1.927], [-5.781, -4.088, -1.927], [0.0, 0.0, -1.927], [-1.927, -4.088, -1.927], [-3.854, -5.45, -1.927], [-5.781, -9.538, -1.927], [-7.708, -5.45, -1.927], [-9.634, -9.538, -1.927], [-5.781, -8.175, 0.0], [-3.854, -1.362, 0.0], [-9.634, -8.175, 0.0], [-7.708, -1.362, 0.0], [-1.927, -2.725, 0.0], [-3.854, -6.812, 0.0], [-5.781, -2.725, 0.0], [-7.708, -6.812, 0.0], [-3.854, -5.45, 1.927], [-5.781, -9.538, 1.927], [-7.708, -5.45, 1.927], [-9.634, -9.538, 1.927], [-7.708, 0.0, 1.927], [-1.927, -4.088, 1.927], [-3.854, 0.0, 1.927], [-5.781, -4.088, 1.927], [-1.927, -2.725, 3.854], [-3.854, -6.812, 3.854], [-5.781, -2.725, 3.854], [-7.708, -6.812, 3.854], [-9.634, -8.175, 3.854], [-7.708, -1.362, 3.854], [-5.781, -8.175, 3.854], [-3.854, -1.362, 3.854], [-7.709, 0.0, 5.781], [-1.928, -4.092, 5.77], [-3.858, 0.004, 5.783], [-5.781, -4.081, 5.792], [-7.705, -5.447, 5.772], [-9.637, -9.54, 5.777], [-3.856, -5.459, 5.79], [-5.781, -9.542, 5.783], [-7.702, -6.835, 7.675], [-3.848, -6.837, 7.716], [-3.858, -1.362, 7.712], [-7.721, -1.334, 7.725], [-1.929, -2.705, 7.674], [-5.796, -2.71, 7.725], [-5.782, -8.192, 7.721], [-9.621, -8.202, 7.72], [-7.726, -5.456, 9.564], [-3.868, -5.422, 9.608], [-7.726, 0.057, 9.655], [-1.924, -4.094, 9.557], [-3.806, -0.072, 9.687], [-5.8, -4.085, 9.638], [-9.597, -9.578, 9.653], [-5.822, -9.494, 9.7], [-3.906, -6.803, 11.512], [-7.636, -1.376, 11.522], [-7.852, -6.702, 11.548], [-9.706, -8.196, 11.552], [-3.696, -1.547, 11.612], [-1.7, -2.949, 11.596], [-5.721, -2.79, 11.623], [-5.863, -8.103, 11.657], [-3.817, 0.109, 13.231], [-8.554, -4.956, 13.341], [-3.835, -5.936, 13.923], [-7.71, -0.43, 13.892], [-9.63, -9.309, 13.972], [-5.813, -3.895, 14.027], [-5.779, -9.27, 14.06], [-7.656, -7.125, 17.08], [-3.816, -0.61, 17.079], [-7.688, -2.787, 17.121], [-3.804, -9.33, 17.156], [-3.787, -4.944, 17.177], [-5.116, -2.755, 18.604], [-1.274, -0.615, 18.618], [-8.912, -9.316, 18.586], [-5.112, -7.139, 18.611], [-8.915, -4.974, 18.643], [-6.389, -0.602, 20.908], [-6.39, -9.336, 20.948], [-10.253, -7.151, 20.952], [-6.384, -4.974, 20.95], [-2.548, -2.791, 20.932], [-3.822, -4.968, 22.455], [-7.677, -2.768, 22.398], [-3.842, -0.62, 22.428], [-3.817, -9.344, 22.437], [-7.68, -7.154, 22.436]]}}, {"contact_face": "(10-11)", "contact_strains_percent": [2.1, -6.7], "area_angstrom2": 84.0, "formula": "Ga56P56Sb34", "electron_barrier_eV": 1.04, "hole_barrier_eV": 1.19, "interface_energy_J_per_m2": 0.6, "k_mesh": [4, 4, 1], "largest_force_eV_per_angstrom": 0.026, "relaxation_settled": true, "thickest_mixed_layer_angstrom": 0.0, "contact_atoms": 34, "contact_atoms_over_3.6_angstrom_from_the_semiconductors": 21, "structure_from_the_learned_potential": {"lattice_angstrom": [[-7.707, 0.0, 0.0], [-3.854, -10.9, 0.0], [2.973, 3.324, 42.228]], "species": ["Sb", "Sb", "Sb", "Sb", "Sb", "Sb", "Sb", "Sb", "Ga", "Ga", "Ga", "Ga", "P", "P", "P", "P", "P", "P", "P", "P", "Ga", "Ga", "Ga", "Ga", "Ga", "Ga", "Ga", "Ga", "P", "P", "P", "P", "Ga", "P", "Ga", "P", "Ga", "P", "Ga", "P", "Ga", "P", "Ga", "P", "Ga", "P", "Ga", "P", "Ga", "P", "Ga", "P", "Ga", "P", "Ga", "P", "Ga", "P", "Ga", "P", "Ga", "P", "Ga", "P", "Ga", "P", "Ga", "P", "Ga", "P", "Ga", "P", "Ga", "P", "Ga", "P", "Ga", "P", "Ga", "P", "Ga", "P", "Ga", "P", "Ga", "P", "Ga", "P", "P", "P", "P", "P", "Ga", "Ga", "Ga", "Ga", "Ga", "Ga", "Ga", "Ga", "P", "P", "P", "P", "P", "Ga", "P", "Ga", "P", "Ga", "P", "Ga", "Ga", "P", "P", "Ga", "Ga", "P", "Ga", "P", "Sb", "Sb", "Sb", "Sb", "Sb", "Sb", "Sb", "Sb", "Sb", "Sb", "Sb", "Sb", "Sb", "Sb", "Sb", "Sb", "Sb", "Sb", "Sb", "Sb", "Sb", "Sb", "Sb", "Sb", "Sb", "Sb"], "cartesian_positions_angstrom": [[-5.797, -3.841, -14.012], [-9.61, -9.286, -14.001], [-1.877, -3.837, -13.997], [-5.772, -9.284, -14.011], [-3.838, -0.452, -13.94], [-3.835, -5.864, -13.936], [-7.696, -5.932, -13.898], [-7.692, -0.439, -13.905], [-5.774, -2.768, -11.568], [-9.62, -8.22, -11.56], [-1.91, -2.767, -11.558], [-5.772, -8.219, -11.566], [-3.842, -6.819, -11.534], [-3.842, -1.379, -11.521], [-7.695, -1.366, -11.5], [-7.696, -6.829, -11.48], [-5.774, -4.089, -9.626], [-1.916, -4.091, -9.622], [-9.625, -9.542, -9.621], [-5.77, -9.54, -9.625], [-3.845, -5.43, -9.627], [-3.844, 0.014, -9.619], [-7.698, 0.021, -9.604], [-7.698, -5.434, -9.594], [-5.771, -2.722, -7.701], [-5.774, -8.172, -7.699], [-1.923, -2.721, -7.698], [-9.627, -8.171, -7.698], [-3.848, -6.814, -7.714], [-3.848, -1.362, -7.703], [-7.7, -1.368, -7.701], [-7.701, -6.816, -7.689], [-7.703, -5.444, -5.769], [-9.632, -9.54, -5.78], [-3.85, -5.451, -5.778], [-5.776, -9.54, -5.78], [-3.85, 0.003, -5.774], [-5.775, -4.089, -5.781], [0.004, 0.001, -5.773], [-1.925, -4.09, -5.78], [-5.781, -2.725, -3.854], [-7.708, -6.812, -3.854], [-1.927, -2.725, -3.854], [-3.854, -6.812, -3.854], [-5.781, -8.175, -3.854], [-3.854, -1.362, -3.854], [-9.634, -8.175, -3.854], [-7.708, -1.362, -3.854], [-3.854, 0.0, -1.927], [-5.781, -4.088, -1.927], [0.0, 0.0, -1.927], [-1.927, -4.088, -1.927], [-3.854, -5.45, -1.927], [-5.781, -9.538, -1.927], [-7.708, -5.45, -1.927], [-9.634, -9.538, -1.927], [-5.781, -8.175, 0.0], [-3.854, -1.362, 0.0], [-9.634, -8.175, 0.0], [-7.708, -1.362, 0.0], [-1.927, -2.725, 0.0], [-3.854, -6.812, 0.0], [-5.781, -2.725, 0.0], [-7.708, -6.812, 0.0], [-3.854, -5.45, 1.927], [-5.781, -9.538, 1.927], [-7.708, -5.45, 1.927], [-9.634, -9.538, 1.927], [-7.708, 0.0, 1.927], [-1.927, -4.088, 1.927], [-3.854, 0.0, 1.927], [-5.781, -4.088, 1.927], [-1.927, -2.725, 3.854], [-3.854, -6.812, 3.854], [-5.781, -2.725, 3.854], [-7.708, -6.812, 3.854], [-9.634, -8.175, 3.854], [-7.708, -1.362, 3.854], [-5.781, -8.175, 3.854], [-3.854, -1.362, 3.854], [-7.709, 0.002, 5.775], [-1.929, -4.092, 5.777], [-3.858, 0.002, 5.769], [-5.787, -4.095, 5.771], [-7.713, -5.457, 5.787], [-9.638, -9.538, 5.787], [-3.856, -5.451, 5.78], [-5.783, -9.54, 5.782], [-3.86, -1.368, 7.682], [-3.858, -6.82, 7.702], [-7.712, -1.368, 7.7], [-7.718, -6.825, 7.717], [-1.932, -2.728, 7.7], [-5.786, -8.174, 7.707], [-5.783, -2.74, 7.694], [-9.645, -8.179, 7.721], [-3.878, 0.026, 9.578], [-7.726, 0.022, 9.604], [-3.835, -5.492, 9.648], [-7.724, -5.485, 9.658], [-5.781, -4.144, 9.599], [-1.924, -4.11, 9.619], [-5.805, -9.511, 9.653], [-9.65, -9.524, 9.666], [-3.878, -1.367, 11.452], [-5.784, -2.724, 11.455], [-7.726, -1.397, 11.517], [-1.988, -2.727, 11.512], [-3.81, -6.857, 11.59], [-5.801, -8.102, 11.576], [-7.763, -6.774, 11.659], [-9.587, -8.287, 11.705], [-11.363, -10.649, 13.125], [-5.849, -4.106, 13.357], [-5.738, -9.605, 13.427], [-3.794, -0.185, 13.469], [-3.921, -5.483, 13.494], [-2.11, -3.931, 13.526], [-7.819, -5.391, 13.63], [-9.485, -9.542, 13.777], [-2.924, -2.11, 15.272], [-5.742, -2.691, 15.434], [-3.66, -6.664, 15.835], [-5.715, -8.684, 15.817], [-7.851, -6.729, 15.929], [-5.746, -5.075, 17.085], [-0.782, -0.568, 19.408], [-8.529, -4.92, 19.427], [-8.505, -9.276, 19.432], [-4.653, -2.737, 19.425], [-4.689, -7.143, 19.489], [-7.25, -7.1, 20.938], [-3.387, -4.922, 20.919], [-7.209, -2.746, 20.908], [-3.32, -0.538, 20.906], [-11.04, -9.339, 20.937], [-5.932, -0.554, 23.192], [-5.921, -9.304, 23.222], [-9.768, -7.101, 23.23], [-5.928, -4.922, 23.228], [-2.054, -2.747, 23.205], [-4.627, -7.11, 24.701], [-8.484, -4.923, 24.734], [-4.618, -2.724, 24.671], [-0.756, -0.586, 24.716], [-8.474, -9.297, 24.703]]}, "structure_relaxed_in_r2scan": {"lattice_angstrom": [[-7.707, 0.0, 0.0], [-3.854, -10.9, 0.0], [3.031, 3.318, 42.241]], "species": ["Sb", "Sb", "Sb", "Sb", "Sb", "Sb", "Sb", "Sb", "Ga", "Ga", "Ga", "Ga", "P", "P", "P", "P", "P", "P", "P", "P", "Ga", "Ga", "Ga", "Ga", "Ga", "Ga", "Ga", "Ga", "P", "P", "P", "P", "Ga", "P", "Ga", "P", "Ga", "P", "Ga", "P", "Ga", "P", "Ga", "P", "Ga", "P", "Ga", "P", "Ga", "P", "Ga", "P", "Ga", "P", "Ga", "P", "Ga", "P", "Ga", "P", "Ga", "P", "Ga", "P", "Ga", "P", "Ga", "P", "Ga", "P", "Ga", "P", "Ga", "P", "Ga", "P", "Ga", "P", "Ga", "P", "Ga", "P", "Ga", "P", "Ga", "P", "Ga", "P", "P", "P", "P", "P", "Ga", "Ga", "Ga", "Ga", "Ga", "Ga", "Ga", "Ga", "P", "P", "P", "P", "P", "Ga", "P", "Ga", "P", "Ga", "P", "Ga", "Ga", "P", "P", "Ga", "Ga", "P", "Ga", "P", "Sb", "Sb", "Sb", "Sb", "Sb", "Sb", "Sb", "Sb", "Sb", "Sb", "Sb", "Sb", "Sb", "Sb", "Sb", "Sb", "Sb", "Sb", "Sb", "Sb", "Sb", "Sb", "Sb", "Sb", "Sb", "Sb"], "cartesian_positions_angstrom": [[-5.806, -3.86, -14.021], [-9.612, -9.306, -14.013], [-1.876, -3.851, -14.01], [-5.782, -9.3, -14.016], [-3.84, -0.447, -13.938], [-3.836, -5.846, -13.931], [-7.7, -5.922, -13.891], [-7.7, -0.415, -13.889], [-5.775, -2.772, -11.586], [-9.622, -8.223, -11.581], [-1.911, -2.772, -11.58], [-5.772, -8.22, -11.582], [-3.843, -6.828, -11.551], [-3.843, -1.388, -11.538], [-7.697, -1.378, -11.511], [-7.698, -6.839, -11.494], [-5.772, -4.086, -9.634], [-1.919, -4.087, -9.629], [-9.627, -9.537, -9.63], [-5.77, -9.538, -9.632], [-3.845, -5.436, -9.643], [-3.846, 0.012, -9.64], [-7.698, 0.016, -9.618], [-7.699, -5.433, -9.615], [-5.772, -2.721, -7.71], [-5.775, -8.172, -7.709], [-1.924, -2.721, -7.707], [-9.628, -8.171, -7.708], [-3.848, -6.812, -7.718], [-3.848, -1.359, -7.713], [-7.702, -1.366, -7.705], [-7.701, -6.812, -7.701], [-7.704, -5.447, -5.778], [-9.632, -9.536, -5.78], [-3.85, -5.451, -5.785], [-5.777, -9.536, -5.781], [-3.85, 0.002, -5.782], [-5.776, -4.086, -5.782], [0.004, 0.001, -5.78], [-1.925, -4.087, -5.78], [-5.781, -2.725, -3.854], [-7.708, -6.812, -3.854], [-1.927, -2.725, -3.854], [-3.854, -6.812, -3.854], [-5.781, -8.175, -3.854], [-3.854, -1.362, -3.854], [-9.634, -8.175, -3.854], [-7.708, -1.362, -3.854], [-3.854, 0.0, -1.927], [-5.781, -4.088, -1.927], [0.0, 0.0, -1.927], [-1.927, -4.088, -1.927], [-3.854, -5.45, -1.927], [-5.781, -9.538, -1.927], [-7.708, -5.45, -1.927], [-9.634, -9.538, -1.927], [-5.781, -8.175, 0.0], [-3.854, -1.362, 0.0], [-9.634, -8.175, 0.0], [-7.708, -1.362, 0.0], [-1.927, -2.725, 0.0], [-3.854, -6.812, 0.0], [-5.781, -2.725, 0.0], [-7.708, -6.812, 0.0], [-3.854, -5.45, 1.927], [-5.781, -9.538, 1.927], [-7.708, -5.45, 1.927], [-9.634, -9.538, 1.927], [-7.708, 0.0, 1.927], [-1.927, -4.088, 1.927], [-3.854, 0.0, 1.927], [-5.781, -4.088, 1.927], [-1.927, -2.725, 3.854], [-3.854, -6.812, 3.854], [-5.781, -2.725, 3.854], [-7.708, -6.812, 3.854], [-9.634, -8.175, 3.854], [-7.708, -1.362, 3.854], [-5.781, -8.175, 3.854], [-3.854, -1.362, 3.854], [-7.708, 0.001, 5.778], [-1.928, -4.089, 5.778], [-3.857, 0.001, 5.771], [-5.786, -4.091, 5.776], [-7.712, -5.455, 5.788], [-9.636, -9.536, 5.788], [-3.856, -5.449, 5.781], [-5.782, -9.539, 5.784], [-3.858, -1.366, 7.689], [-3.855, -6.816, 7.704], [-7.711, -1.363, 7.709], [-7.713, -6.819, 7.72], [-1.931, -2.728, 7.702], [-5.783, -8.171, 7.71], [-5.782, -2.738, 7.704], [-9.64, -8.175, 7.722], [-3.868, 0.032, 9.585], [-7.719, 0.035, 9.613], [-3.833, -5.492, 9.655], [-7.72, -5.485, 9.669], [-5.777, -4.139, 9.612], [-1.921, -4.108, 9.62], [-5.8, -9.499, 9.66], [-9.64, -9.515, 9.667], [-3.866, -1.359, 11.46], [-5.777, -2.72, 11.474], [-7.717, -1.39, 11.518], [-1.98, -2.726, 11.515], [-3.809, -6.857, 11.594], [-5.803, -8.103, 11.6], [-7.765, -6.767, 11.671], [-9.587, -8.284, 11.714], [-11.362, -10.646, 13.14], [-5.848, -4.1, 13.373], [-5.734, -9.6, 13.449], [-3.776, -0.179, 13.482], [-3.927, -5.481, 13.501], [-2.119, -3.931, 13.521], [-7.824, -5.38, 13.653], [-9.47, -9.548, 13.776], [-2.92, -2.142, 15.267], [-5.75, -2.686, 15.436], [-3.659, -6.659, 15.853], [-5.703, -8.659, 15.82], [-7.842, -6.725, 15.961], [-5.738, -5.068, 17.092], [-0.78, -0.564, 19.41], [-8.519, -4.925, 19.393], [-8.508, -9.294, 19.411], [-4.647, -2.724, 19.413], [-4.689, -7.154, 19.481], [-7.274, -7.105, 20.918], [-3.392, -4.919, 20.892], [-7.225, -2.748, 20.892], [-3.335, -0.536, 20.912], [-11.047, -9.339, 20.944], [-5.928, -0.551, 23.201], [-5.926, -9.296, 23.234], [-9.765, -7.107, 23.252], [-5.929, -4.919, 23.236], [-2.058, -2.748, 23.21], [-4.645, -7.102, 24.72], [-8.494, -4.908, 24.744], [-4.63, -2.723, 24.684], [-0.775, -0.577, 24.714], [-8.49, -9.298, 24.73]]}}, {"contact_face": "(10-11)", "contact_strains_percent": [2.5, -3.1], "area_angstrom2": 105.0, "formula": "Ga65P65Sb43", "electron_barrier_eV": 1.22, "hole_barrier_eV": 1.01, "interface_energy_J_per_m2": 0.77, "rough_electron_barriers_at_the_semiconductors_upper_and_lower_faces_from_the_field_in_its_middle_eV": [1.3, 1.14], "k_mesh": [4, 2, 1], "largest_force_eV_per_angstrom": 0.119, "relaxation_settled": true, "thickest_mixed_layer_angstrom": 0.0, "contact_atoms": 43, "contact_atoms_over_3.6_angstrom_from_the_semiconductors": 25, "structure_from_the_learned_potential": {"lattice_angstrom": [[-7.707, 5.45, 0.0], [-3.854, -10.9, 0.0], [-0.254, -3.495, 40.038]], "species": ["Sb", "Sb", "Sb", "Sb", "Sb", "Sb", "Sb", "Sb", "Sb", "Sb", "Sb", "Ga", "Ga", "Ga", "Ga", "P", "P", "P", "P", "P", "Ga", "P", "P", "P", "P", "P", "Ga", "Ga", "Ga", "Ga", "Ga", "Ga", "Ga", "Ga", "Ga", "Ga", "P", "P", "P", "P", "P", "Ga", "P", "Ga", "P", "Ga", "P", "Ga", "P", "Ga", "P", "Ga", "P", "Ga", "P", "Ga", "P", "Ga", "P", "Ga", "P", "Ga", "P", "Ga", "P", "Ga", "P", "Ga", "P", "Ga", "P", "Ga", "P", "Ga", "P", "Ga", "P", "Ga", "P", "Ga", "P", "Ga", "P", "Ga", "P", "Ga", "P", "Ga", "P", "Ga", "P", "Ga", "P", "Ga", "P", "Ga", "P", "Ga", "P", "Ga", "P", "Ga", "P", "Ga", "P", "Ga", "P", "Ga", "P", "Ga", "P", "P", "P", "P", "P", "P", "Ga", "Ga", "Ga", "Ga", "Ga", "Ga", "Ga", "Ga", "Ga", "Ga", "P", "P", "P", "P", "P", "P", "P", "Ga", "Ga", "P", "P", "P", "Ga", "Ga", "Ga", "Sb", "Sb", "Sb", "Sb", "Sb", "Sb", "Sb", "Sb", "Sb", "Sb", "Sb", "Sb", "Sb", "Sb", "Sb", "Sb", "Sb", "Sb", "Sb", "Sb", "Sb", "Sb", "Sb", "Sb", "Sb", "Sb", "Sb", "Sb", "Sb", "Sb", "Sb", "Sb"], "cartesian_positions_angstrom": [[-2.008, -2.417, -15.864], [-5.774, -3.855, -14.058], [-5.779, -9.268, -14.034], [-5.807, 1.675, -14.045], [-9.554, -3.821, -14.025], [-3.948, -6.028, -13.99], [-7.686, 5.054, -13.934], [-7.536, -0.596, -13.946], [-3.87, -0.409, -13.946], [-7.698, -5.946, -13.936], [-1.879, -4.154, -13.647], [-9.607, -2.787, -11.58], [-5.757, -2.824, -11.581], [-5.792, -8.245, -11.569], [-5.76, 2.674, -11.577], [-3.852, -6.859, -11.541], [-7.674, 4.105, -11.522], [-3.875, -1.357, -11.522], [-7.666, -1.402, -11.5], [-7.695, -6.825, -11.506], [-1.917, -2.647, -11.413], [-5.768, 1.369, -9.628], [-9.62, -4.086, -9.627], [-5.769, -4.105, -9.626], [-1.925, 1.355, -9.622], [-1.916, -4.1, -9.594], [-3.852, -5.444, -9.633], [-7.678, 0.02, -9.611], [-7.701, -5.442, -9.606], [-7.698, 5.486, -9.6], [-3.849, 0.017, -9.597], [-5.772, -2.726, -7.701], [-9.625, -2.719, -7.701], [-5.776, -8.169, -7.699], [-5.774, 2.734, -7.695], [-1.92, -2.722, -7.672], [-3.845, -6.818, -7.718], [-7.697, -1.366, -7.709], [-7.703, 4.085, -7.707], [-3.848, -1.37, -7.699], [-7.702, -6.815, -7.698], [-3.85, 0.004, -5.77], [-5.778, -4.09, -5.784], [-7.705, -5.446, -5.77], [-5.777, 1.362, -5.783], [0.005, 0.004, -5.772], [-1.923, -4.097, -5.772], [-3.853, -5.452, -5.777], [-5.776, -9.538, -5.784], [-7.7, 0.0, -5.772], [-9.631, -4.086, -5.785], [-5.781, -8.175, -3.854], [-3.854, -1.362, -3.854], [-5.781, -2.725, -3.854], [-7.708, -6.812, -3.854], [-9.634, -2.725, -3.854], [-7.708, 4.088, -3.854], [-1.927, -2.725, -3.854], [-3.854, -6.812, -3.854], [-5.781, 2.725, -3.854], [-7.708, -1.362, -3.854], [-3.854, -5.45, -1.927], [-5.781, -9.538, -1.927], [-3.854, 0.0, -1.927], [-5.781, -4.088, -1.927], [-7.708, 0.0, -1.927], [-9.634, -4.088, -1.927], [-3.854, -10.9, -1.927], [-1.927, -4.088, -1.927], [-7.708, -5.45, -1.927], [-5.781, 1.362, -1.927], [-1.927, -2.725, 0.0], [-3.854, -6.812, 0.0], [-5.781, -8.175, 0.0], [-3.854, -1.362, 0.0], [-5.781, 2.725, 0.0], [-7.708, -1.362, 0.0], [-9.634, -2.725, 0.0], [-7.708, 4.088, 0.0], [-5.781, -2.725, 0.0], [-7.708, -6.812, 0.0], [-3.854, -10.9, 1.927], [-1.927, -4.088, 1.927], [-3.854, -5.45, 1.927], [-5.781, -9.538, 1.927], [-7.708, -5.45, 1.927], [-5.781, 1.362, 1.927], [-7.708, 0.0, 1.927], [-9.634, -4.088, 1.927], [-3.854, 0.0, 1.927], [-5.781, -4.088, 1.927], [-9.634, -2.725, 3.854], [-7.708, 4.088, 3.854], [-1.927, -2.725, 3.854], [-3.854, -6.812, 3.854], [-5.781, -2.725, 3.854], [-7.708, -6.812, 3.854], [-5.781, 2.725, 3.854], [-7.708, -1.362, 3.854], [-5.781, -8.175, 3.854], [-3.854, -1.362, 3.854], [-7.71, 0.007, 5.77], [-9.646, -4.085, 5.791], [-3.854, -10.907, 5.785], [-1.929, -4.09, 5.772], [-3.849, -0.005, 5.788], [-5.786, -4.096, 5.768], [-7.721, -5.448, 5.775], [-5.776, 1.357, 5.782], [-3.858, -5.449, 5.776], [-5.784, -9.539, 5.782], [-7.716, -1.381, 7.673], [-7.692, 4.065, 7.711], [-3.88, -6.81, 7.707], [-3.843, -1.382, 7.716], [-7.735, -6.797, 7.711], [-5.785, -2.713, 7.668], [-5.808, -8.164, 7.701], [-1.918, -2.74, 7.703], [-9.657, -2.712, 7.717], [-5.77, 2.688, 7.729], [-7.703, 5.484, 9.594], [-7.745, -5.373, 9.606], [-3.902, -5.431, 9.615], [-7.7, -0.066, 9.609], [-3.82, -0.076, 9.687], [-1.918, -4.147, 9.594], [-1.934, 1.337, 9.604], [-5.814, -4.04, 9.601], [-5.768, 1.279, 9.648], [-9.68, -3.999, 9.701], [-7.719, -6.865, 11.416], [-7.677, 4.076, 11.47], [-5.798, -8.228, 11.518], [-5.773, 2.676, 11.532], [-3.732, -1.508, 11.612], [-3.999, -6.666, 11.628], [-7.69, -1.324, 11.623], [-1.724, -2.971, 11.625], [-5.669, -2.876, 11.654], [-9.673, -2.638, 11.687], [-8.489, 0.443, 13.398], [-4.867, -4.857, 13.423], [-7.504, -6.029, 13.813], [-7.649, 5.022, 13.858], [-4.0, -0.42, 13.956], [-1.965, 1.586, 13.95], [-5.961, 1.686, 13.969], [-9.448, -3.902, 14.021], [-7.612, 3.595, 17.299], [-3.799, 0.945, 17.308], [-3.743, -3.569, 17.213], [-3.776, -8.184, 17.202], [-7.602, -0.857, 17.211], [-7.577, -5.429, 17.279], [-6.294, -7.775, 18.7], [-10.157, -5.092, 18.689], [-6.345, 1.273, 18.737], [-6.289, -3.233, 18.663], [-2.502, -1.36, 18.751], [-2.465, -5.975, 18.616], [-8.943, 1.696, 20.913], [-4.888, -1.073, 20.905], [-5.092, -5.501, 20.921], [-1.186, 0.634, 20.931], [-8.913, -2.84, 20.867], [-5.058, 3.522, 20.962], [-3.694, 1.113, 22.366], [-7.623, 3.818, 22.419], [-7.657, -0.642, 22.304], [-7.628, -5.168, 22.377], [-3.769, -3.362, 22.407], [-3.723, -7.829, 22.345]]}, "structure_relaxed_in_r2scan": {"lattice_angstrom": [[-7.707, 5.45, 0.0], [-3.854, -10.9, 0.0], [-0.055, -3.031, 39.999]], "species": ["Sb", "Sb", "Sb", "Sb", "Sb", "Sb", "Sb", "Sb", "Sb", "Sb", "Sb", "Ga", "Ga", "Ga", "Ga", "P", "P", "P", "P", "P", "Ga", "P", "P", "P", "P", "P", "Ga", "Ga", "Ga", "Ga", "Ga", "Ga", "Ga", "Ga", "Ga", "Ga", "P", "P", "P", "P", "P", "Ga", "P", "Ga", "P", "Ga", "P", "Ga", "P", "Ga", "P", "Ga", "P", "Ga", "P", "Ga", "P", "Ga", "P", "Ga", "P", "Ga", "P", "Ga", "P", "Ga", "P", "Ga", "P", "Ga", "P", "Ga", "P", "Ga", "P", "Ga", "P", "Ga", "P", "Ga", "P", "Ga", "P", "Ga", "P", "Ga", "P", "Ga", "P", "Ga", "P", "Ga", "P", "Ga", "P", "Ga", "P", "Ga", "P", "Ga", "P", "Ga", "P", "Ga", "P", "Ga", "P", "Ga", "P", "Ga", "P", "P", "P", "P", "P", "P", "Ga", "Ga", "Ga", "Ga", "Ga", "Ga", "Ga", "Ga", "Ga", "Ga", "P", "P", "P", "P", "P", "P", "P", "Ga", "Ga", "P", "P", "P", "Ga", "Ga", "Ga", "Sb", "Sb", "Sb", "Sb", "Sb", "Sb", "Sb", "Sb", "Sb", "Sb", "Sb", "Sb", "Sb", "Sb", "Sb", "Sb", "Sb", "Sb", "Sb", "Sb", "Sb", "Sb", "Sb", "Sb", "Sb", "Sb", "Sb", "Sb", "Sb", "Sb", "Sb", "Sb"], "cartesian_positions_angstrom": [[-2.078, -2.35, -15.754], [-5.745, -3.862, -14.055], [-5.769, -9.304, -14.042], [-5.811, 1.708, -14.04], [-9.567, -3.721, -14.039], [-3.951, -6.047, -13.974], [-7.633, 5.045, -14.001], [-7.526, -0.541, -13.926], [-3.896, -0.396, -13.932], [-7.727, -5.86, -13.921], [-1.908, -4.166, -13.638], [-9.614, -2.767, -11.59], [-5.749, -2.816, -11.588], [-5.784, -8.247, -11.593], [-5.78, 2.709, -11.586], [-3.856, -6.861, -11.53], [-7.694, 4.114, -11.563], [-3.862, -1.367, -11.532], [-7.661, -1.405, -11.512], [-7.695, -6.824, -11.532], [-1.913, -2.671, -11.439], [-5.767, 1.383, -9.64], [-9.62, -4.085, -9.638], [-5.768, -4.1, -9.626], [-1.93, 1.366, -9.628], [-1.914, -4.099, -9.592], [-3.85, -5.448, -9.641], [-7.673, 0.023, -9.634], [-7.698, -5.441, -9.632], [-7.706, 5.482, -9.637], [-3.85, 0.019, -9.622], [-5.772, -2.724, -7.709], [-9.626, -2.724, -7.712], [-5.778, -8.168, -7.706], [-5.773, 2.737, -7.708], [-1.919, -2.719, -7.682], [-3.845, -6.815, -7.715], [-7.698, -1.361, -7.718], [-7.701, 4.094, -7.718], [-3.85, -1.361, -7.707], [-7.701, -6.806, -7.707], [-3.85, 0.004, -5.778], [-5.777, -4.086, -5.783], [-7.703, -5.448, -5.778], [-5.778, 1.366, -5.785], [0.005, 0.002, -5.782], [-1.923, -4.092, -5.772], [-3.852, -5.452, -5.783], [-5.776, -9.536, -5.782], [-7.701, -0.002, -5.782], [-9.63, -4.085, -5.783], [-5.781, -8.175, -3.854], [-3.854, -1.362, -3.854], [-5.781, -2.725, -3.854], [-7.708, -6.812, -3.854], [-9.634, -2.725, -3.854], [-7.708, 4.088, -3.854], [-1.927, -2.725, -3.854], [-3.854, -6.812, -3.854], [-5.781, 2.725, -3.854], [-7.708, -1.362, -3.854], [-3.854, -5.45, -1.927], [-5.781, -9.538, -1.927], [-3.854, 0.0, -1.927], [-5.781, -4.088, -1.927], [-7.708, 0.0, -1.927], [-9.634, -4.088, -1.927], [-3.854, -10.9, -1.927], [-1.927, -4.088, -1.927], [-7.708, -5.45, -1.927], [-5.781, 1.362, -1.927], [-1.927, -2.725, 0.0], [-3.854, -6.812, 0.0], [-5.781, -8.175, 0.0], [-3.854, -1.362, 0.0], [-5.781, 2.725, 0.0], [-7.708, -1.362, 0.0], [-9.634, -2.725, 0.0], [-7.708, 4.088, 0.0], [-5.781, -2.725, 0.0], [-7.708, -6.812, 0.0], [-3.854, -10.9, 1.927], [-1.927, -4.088, 1.927], [-3.854, -5.45, 1.927], [-5.781, -9.538, 1.927], [-7.708, -5.45, 1.927], [-5.781, 1.362, 1.927], [-7.708, 0.0, 1.927], [-9.634, -4.088, 1.927], [-3.854, 0.0, 1.927], [-5.781, -4.088, 1.927], [-9.634, -2.725, 3.854], [-7.708, 4.088, 3.854], [-1.927, -2.725, 3.854], [-3.854, -6.812, 3.854], [-5.781, -2.725, 3.854], [-7.708, -6.812, 3.854], [-5.781, 2.725, 3.854], [-7.708, -1.362, 3.854], [-5.781, -8.175, 3.854], [-3.854, -1.362, 3.854], [-7.709, 0.007, 5.774], [-9.643, -4.082, 5.792], [-3.852, -10.906, 5.789], [-1.928, -4.086, 5.774], [-3.849, -0.004, 5.79], [-5.785, -4.094, 5.768], [-7.719, -5.448, 5.779], [-5.776, 1.359, 5.782], [-3.857, -5.448, 5.778], [-5.782, -9.536, 5.783], [-7.712, -1.375, 7.679], [-7.688, 4.073, 7.717], [-3.876, -6.807, 7.706], [-3.841, -1.374, 7.72], [-7.73, -6.79, 7.718], [-5.78, -2.71, 7.674], [-5.806, -8.164, 7.709], [-1.914, -2.733, 7.707], [-9.652, -2.713, 7.724], [-5.765, 2.695, 7.731], [-7.7, 5.48, 9.615], [-7.744, -5.377, 9.625], [-3.899, -5.431, 9.618], [-7.694, -0.058, 9.62], [-3.823, -0.068, 9.695], [-1.914, -4.136, 9.598], [-1.931, 1.338, 9.611], [-5.813, -4.039, 9.602], [-5.762, 1.296, 9.649], [-9.677, -4.001, 9.704], [-7.717, -6.855, 11.443], [-7.676, 4.072, 11.494], [-5.804, -8.226, 11.528], [-5.769, 2.676, 11.557], [-3.738, -1.514, 11.613], [-4.005, -6.668, 11.627], [-7.701, -1.33, 11.624], [-1.735, -2.963, 11.635], [-5.679, -2.878, 11.658], [-9.68, -2.638, 11.692], [-8.515, 0.418, 13.387], [-4.845, -4.881, 13.405], [-7.504, -6.016, 13.837], [-7.651, 5.034, 13.875], [-4.01, -0.451, 13.953], [-1.991, 1.577, 13.973], [-5.986, 1.645, 13.984], [-9.452, -3.885, 14.041], [-7.607, 3.559, 17.247], [-3.794, 0.933, 17.268], [-3.743, -3.593, 17.165], [-3.753, -8.193, 17.13], [-7.574, -0.902, 17.16], [-7.552, -5.47, 17.244], [-6.254, -7.839, 18.672], [-10.17, -5.148, 18.608], [-6.361, 1.236, 18.704], [-6.251, -3.299, 18.641], [-2.551, -1.418, 18.719], [-2.42, -6.06, 18.577], [-8.946, 1.698, 20.943], [-4.848, -1.033, 20.838], [-5.133, -5.51, 20.99], [-1.118, 0.782, 20.984], [-9.0, -2.79, 21.029], [-5.058, 3.523, 20.976], [-3.684, 1.096, 22.365], [-7.606, 3.8, 22.434], [-7.688, -0.592, 22.419], [-7.654, -5.217, 22.456], [-3.821, -3.342, 22.386], [-3.786, -7.876, 22.517]]}}], "notes_on_the_results": {"notes": ["the search could add or remove atoms at the chemical potentials given, as if from a reservoir, and the interface energy includes what that gained; had the two crystals been their only source, with pure elements left over, the same cells would give 0.64 J/m², or less if those elements reacted in turn"]}, "run_times": ["structure search with the learned potential PET-MAD, 6 runs (139 to 173 atoms): 361 to 709 s each on 16 vCPUs (AMD EPYC, Intel Xeon).", "r²SCAN relaxation in our DFT code, 4 runs (139 to 173 atoms): 117 to 340 s each on 16 vCPUs (AMD EPYC, Intel Xeon).", "r²SCAN single point in our DFT code (140 atoms): 1,963 s on 16 vCPUs (Intel Xeon).", "r²SCAN single point in our DFT code (139 atoms): 212 s on 16 vCPUs (AMD EPYC).", "r²SCAN single point in our DFT code, 2 runs (146 to 173 atoms): 168 to 198 s each on 60 vCPUs (Intel Xeon)."]}